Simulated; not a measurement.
{"formula": "YPTeSe3", "space_group": "P-1", "property": "spin–orbit splittings at the band edges", "method": {"name": "r²SCAN with spin–orbit coupling", "program": "dft", "known_error": "In our tests on 11 semiconductors with no atom heavier than tellurium, r²SCAN's split-off energies were typically 5% under the measured ones (in Carrier and Wei, arXiv:cond-mat/0403409), while its gaps are usually too narrow, and its spin splittings have had only one test against measurement (Sakano et al., arXiv:1205.3005)."}, "notes": ["The bands, and so the gap, were made self-consistent with spin–orbit coupling, with no atom moved.", "The crystal has an inversion, which with time reversal keeps every level twofold, so no band's spins are split.", "Coordinates of k are in the reciprocal axes of the conventional cell.", "The remaining notes are on the crystal's structure and ground state.", "Without spin–orbit coupling, a narrow gap in r²SCAN+rVV10 of a compound of Sb, Te, Hg or Tl can be too wide as well as too narrow."], "structure": {"cell": {"a": 6.779, "b": 6.881, "c": 7.113, "alpha": 88.6, "beta": 86.75, "gamma": 87.97}, "sites": [["Y", "2i", 0.1996, 0.2322, 0.068], ["P", "2i", 0.3016, 0.7512, 0.7922], ["Te", "2i", 0.3738, 0.7588, 0.1279], ["Se", "2i", 0.0984, 0.0066, 0.7401], ["Se", "2i", 0.1019, 0.5073, 0.7487], ["Se", "2i", 0.4318, 0.2539, 0.3919]], "relaxed_in": "r²SCAN+rVV10", "starting_structure": "a calculated one from the Open Quantum Materials Database"}, "values": {"r²SCAN_gap_without_the_coupling_eV": 0.81, "r²SCAN_gap_with_the_coupling_eV": 0.77, "valence_top_at": "Γ", "conduction_bottom_at": "near k = (0.1, 0.02, 0.35)", "valence_spin_splitting_meV": 0, "valence_spin_splitting_coefficient_α_eV_Å": 0, "conduction_spin_splitting_meV": 0, "conduction_spin_splitting_coefficient_α_eV_Å": 0}, "ground_state": {"method": "r²SCAN+rVV10", "program": "dft", "energy_above_hull_meV_per_atom": 74, "magnetic_order": "none"}, "notes_on_the_results": {"notes": ["Without the coupling, neither edge is a threefold level that lies clear of the other bands, so no split-off energy is given."]}, "run_times": {"this_property": ["r²SCAN single point (12 atoms, 36 k-points): 14 s on 4 vCPUs (AMD EPYC).", "r²SCAN single point (12 atoms, 128 k-points): 12 s on 16 vCPUs (AMD EPYC).", "r²SCAN single point with band energies, 3 runs (12 atoms, 90 k-points): from 11 s (bands at 30 k-points) to 20 s (bands at 215 k-points) on 16 vCPUs (AMD EPYC), summing to 43 s.", "r²SCAN+SOC single point with band energies (12 atoms, 48 k-points, with a search for the band edges over many further k-points): 30 s on 16 vCPUs (AMD EPYC).", "Together these used 24 vCPU-minutes."]}}